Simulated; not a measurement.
{"formula": "CeO2", "space_group": "Fm-3m", "property": "the optical frequencies, with the atoms that move in each", "method": {"name": "lattice dynamics at Γ, starting from the crystal as relaxed in PBE+D3", "program": "our DFT code", "run_in": "PBE+D3", "as_run": ["Our DFT code calculated the vibrations at Γ by perturbation theory in PBE+D3, for the relaxed crystal."], "in_general": "The harmonic frequencies at the zone centre of the primitive cell are calculated in the ground state's own method and magnetic order, for a metal or an insulator. They leave out the longitudinal shift, anharmonicity and the rest of the zone, so they can't show that a crystal is stable. Against 15 or more crystals' measurements, r²SCAN's and HSE06's highest frequency was typically 2 or 3% off, more if soft. Our DFT code gives the force constants, or VASP the forces on displaced atoms, from which our own scripts take them. The scripts impose the crystal's symmetry and the acoustic sum rule, and find the modes."}, "notes": ["Our DFT code calculated the vibrations at Γ by perturbation theory in PBE+D3, for the relaxed crystal."], "values": {"lowest_optical_vibration_at_Γ_in_cm⁻¹": 267, "highest_vibration_at_Γ_without_the_longitudinal_shift_in_cm⁻¹": 429}, "structure": {"cell": {"a": 5.433}, "sites": [["Ce", "4a", 0, 0, 0], ["O", "8c", 0.25, 0.25, 0.25]], "relaxed_in": "PBE+D3", "starting_structure": "a measured one from the Crystallography Open Database"}, "notes_on_the_results": {"notes": ["Optical vibrations at Γ in cm⁻¹, each with the element that has the largest share of its kinetic energy: 267 (×3, 81% O), 429 (×3, 100% O). In a polar crystal these are the transverse frequencies.", "Each element's frequency in cm⁻¹, if one of its atoms moved in every primitive cell, all in step, with the other atoms held, as a root mean square over sites and directions: Ce 115 and O 348. That leaves out the forces between an atom and its own copies, the nearest 3.8 Å away, so an atom that moved alone could be far faster. The root mean square of all the frequencies at Γ, with the three acoustic ones as zero, is 292 cm⁻¹."]}, "run_times": {"this_calculation": ["Our DFT code, PBE+D3 DFPT Γ-point phonons with their ground state (3 atoms, 7×7×7 k-mesh): 10 s on 4 vCPUs (Intel Xeon)."]}}